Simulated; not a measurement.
{"formula": "CaCu6O8", "space_group": "Fm-3m", "property": "magnetic moments under pressure", "method": {"name": "r²SCAN, from cells of slightly less and more volume with the shape and atoms relaxed, at 0 K", "program": "dft", "known_error": "In our tests of r²SCAN on three strongly magnetic metals, the net moment's fall with pressure was within 12% of the measured one in two of them, but three times too small in YFe₂, and in 29 crystals whose d ln m/d ln V was 1 or more, another meta-GGA found no magnetic order in half, and typically differed by a factor of two in the rest."}, "notes": ["Those differ slightly, which adds to the error of any difference between the runs, and can by itself fail a check.", "The remaining notes are on the crystal's structure and ground state.", "Without a U, r²SCAN can turn an insulating oxide or halide with moments into a metal.", "r²SCAN can give a metal moments that are too large, or that the real one lacks, and can choose the wrong order."], "caution": "The crystal's structure or ground state is in some doubt; see the notes after the results.", "values": {"log_moment_slope_with_log_volume": 0.52, "hydrostatic_bulk_modulus_GPa": 140}, "structure": {"cell": {"a": 9.156}, "sites": [["Ca", "4a", 0, 0, 0], ["Cu", "24d", 0, 0.25, 0.25], ["O", "32f", 0.1458, 0.1458, 0.1458]], "relaxed_in": "r²SCAN", "starting_structure": "a calculated one from the Materials Project"}, "ground_state": {"method": "r²SCAN", "program": "dft", "energy_above_hull_meV_per_atom": 78, "magnetic_order": "ferrimagnetic", "kind_of_order_is_decided_in_this_method": false}, "notes_on_the_results": {"notes": ["With 2% less and more volume (steps of 0.02 in ln V), and the shape and atoms relaxed, in the same magnetic order, the pressure changes by +2.93 and −2.68 GPa, which is a bulk modulus of 140 GPa.", "The integral of the spin density's size, which is 0.22 μB per atom, changes by −1.16% when squeezed and by +0.93% when stretched, so d ln m/d ln V is 0.52. The net moment changes by −0.015 and +0.008 μB per formula unit.", "The remaining notes are on the crystal's structure and ground state.", "The magnetic order is undecided, since the lowest states are too close to rank with confidence.", "In its magnetic order, a distortion strains the crystal by up to 0.5% and shifts atoms by up to 0.03 Å, which is averaged out in the structure that is given."]}, "run_times": {"this_property": ["r²SCAN relaxation in a fixed cell, 5 runs (15 atoms, 8×8×8 k-mesh, spin-polarised): from 25 s (1 step) to 98 s (4 steps) on 16 vCPUs (AMD EPYC), summing to 4.3 min.", "r²SCAN relaxation in a fixed cell (15 atoms, 8×8×8 k-mesh, spin-polarised, 4 steps): 3.3 min on 16 vCPUs (AMD EPYC).", "Together these used 2.0 vCPU-hours."]}}